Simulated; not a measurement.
{"material": "Zr2CS", "space_group": "P6_3/mmc (194)", "method": "Plane-wave PAW DFT in our DFT code, on a perfect, fully ordered crystal, which may really be disordered, or stable only at another pressure or temperature. The main method, r²SCAN, relaxed it at 0 K within its space group, and searched its primitive cell for a lower electronic or magnetic state. Its Fermi surface is in r²SCAN, PBEsol, LAK (the meta-GGA of Lebeda, Aschebrock and Kümmel), HSE06 and r²SCAN with spin–orbit coupling, all from that structure and any moments, with no further search. Spin–orbit coupling is left out unless it's named. The interpolated bands were cut into sheets at a row of energies, for a thermal mean at 295 K, and Chambers's formula was summed over the electrons' semiclassical orbits on them, without magnetic breakdown. Except in any section on phonons, the scattering isn't calculated. Every state is assumed to have either the same mean free path λ or the same relaxation time, whose size then cancels from the weak-field Hall coefficient. In r²SCAN with spin–orbit coupling the sheets are the program's coarser ones, since the run with the usual ones failed. The Hall tensors for assumed scattering in r²SCAN with spin–orbit coupling, at 295 K, and any bands' parts of them, come instead from further runs, in which our own code summed the weak-field limit of Chambers's formula over the sheets' triangles, with no orbits. Those sheets were cut at the usual accuracy, though in r²SCAN with spin–orbit coupling without the program's optional refinement.", "definitions": "The Hall tensor R is that of E = (R B) × J, and is negative for electrons. Its mean is a third of its trace. The Hall density is 1/|eR|, from that mean, and counts the carriers only for a single round pocket. ρλ is the resistivity times an equal path, and its mean is that of the mean conductivity. The Hall mobility is the size of the mean R over the mean resistivity, so in an anisotropic metal it mixes directions. It's left out where the anisotropy is extreme, or puts it above the mobility for every choice of axes. The ballistic conductance is per area of the named plane. x lies along a, y in the plane of a and b, and z at right angles to both.", "tests": "Our tests, as shares of a Hall tensor's largest component (or of 0.5e-10 m³/C, if that is more), for assumed scattering: in the main method, finer meshes and sheets moved about 4,000 metals' tensors at 0 K by a median 0.3%, about one in 100 by over 10%, and the worst by 56%. Our own sum over the triangles stands in for the orbits where the usual sheets failed, where ρλ differs over tenfold between directions, or where the tensors at 0 and 295 K lie very far apart. In PBEsol, VASP with BoltzTraP2 repeated 131 cells of up to 8 atoms within a median 2.5% for equal paths and 5% for equal times, though a tenth were over about 20% off, and the worst 73%. The finer settings moved the mean transverse magnetoresistance at 100 T nm by a median 0.3% of itself and up to 20%, where it's over 0.001%. HSE06's k-mesh is twice as coarse as the others', and neither it nor the phonons' meshes were tested.", "lab_check": "Our Hall coefficients missed their lab check, which was fixed beforehand for equal paths. In 15 nonmagnetic compounds at room temperature, two of them silicides and none an aluminide, the main method's differed from the measured ones by a median 59%, with one sign wrong, and 5 of 14 elements' signs were wrong too. For equal times the compounds' differed by 57%, with no sign wrong. With the phonons' own scattering they differed by 39%, with no sign wrong, in the 14 that gave a value. Most of the measurements are of films or were read off figures, and three doubtful ones were left out. Other studies of three of our worst misses, which we looked for only afterwards, differ from those used by up to tenfold and lie nearer to ours, so these figures may overstate our errors up to twofold.", "series": ["Crystals in P6_3/mmc with 2 C, 2 S and 4 X in the primitive cell: Hall coefficients", "Crystals in P6_3/mmc with 2 C, 4 Zr and 2 X in the primitive cell: Hall coefficients"], "doubts": ["Some of these results are doubtful; see the notes after them."], "with_the_phonons'_scattering": "Its phonons weren't calculated, so its stability is unchecked too.", "Hall_coefficient_at_295_K_for_assumed_scattering_1e-10_m3_C": {"r²SCAN": {"equal_mean_free_paths": {"field along a": -22.5, "field along c": -8.93, "mean": -18.0}, "equal_relaxation_times": {"field along a": -22.3, "field along c": -9.39, "mean": -18.0}}, "PBEsol": {"equal_mean_free_paths": {"field along a": -23.6, "field along c": -9.59, "mean": -18.9}, "equal_relaxation_times": {"field along a": -23.8, "field along c": -10.9, "mean": -19.5}}, "LAK": {"equal_mean_free_paths": {"field along a": -21.9, "field along c": -8.71, "mean": -17.5}, "equal_relaxation_times": {"field along a": -21.5, "field along c": -8.64, "mean": -17.2}}, "HSE06": {"equal_mean_free_paths": {"field along a": -22.2, "field along c": -9.03, "mean": -17.8}, "equal_relaxation_times": {"field along a": -21.9, "field along c": -9.07, "mean": -17.7}}, "r²SCAN with spin–orbit coupling": {"equal_mean_free_paths": {"field along a": -25.3, "field along c": -8.22, "mean": -19.6}, "equal_relaxation_times": {"field along a": -24.8, "field along c": -8.79, "mean": -19.5}}}, "its_mean_for_equal_paths": {"sign": "All 5 methods with a value have it negative, though they share that assumption.", "range_across_methods_1e-10_m3_C": 2.1, "as_percent_of_their_mean_size": 11.0}, "from_that_mean": {"r²SCAN": {"sign": "as of electrons", "Hall_density_1e22_per_cm3": 0.347, "Hall_density_per_atom": 0.0538, "Hall_mobility_for_each_nm_of_path_cm2_V_s": 6.15}, "PBEsol": {"sign": "as of electrons", "Hall_density_1e22_per_cm3": 0.33, "Hall_density_per_atom": 0.0511, "Hall_mobility_for_each_nm_of_path_cm2_V_s": 6.37}, "LAK": {"sign": "as of electrons", "Hall_density_1e22_per_cm3": 0.357, "Hall_density_per_atom": 0.0554, "Hall_mobility_for_each_nm_of_path_cm2_V_s": 6.02}, "HSE06": {"sign": "as of electrons", "Hall_density_1e22_per_cm3": 0.351, "Hall_density_per_atom": 0.0544, "Hall_mobility_for_each_nm_of_path_cm2_V_s": 6.04}, "r²SCAN with spin–orbit coupling": {"sign": "as of electrons", "Hall_density_1e22_per_cm3": 0.319, "Hall_density_per_atom": 0.0494, "Hall_mobility_for_each_nm_of_path_cm2_V_s": 6.56}}, "by_band_in_r²SCAN_for_equal_paths": {"about": "The bands near the Fermi level, upwards in energy, but for those with next to no part. Two that a screw axis sticks together on a face of the zone count as one.", "bands": [{"percent_of_the_conductivity": 36.4, "part_of_the_mean_Hall_coefficient_1e-10_m3_C": 9.62}, {"percent_of_the_conductivity": 63.6, "part_of_the_mean_Hall_coefficient_1e-10_m3_C": -27.6}]}, "magnetoresistance": {"about": "The rise of the resistivity in a field, in % and to no finer than 0.001, for equal paths. It depends only on the field times the path. A mean is over fields and currents along x, y and z. These values have no lab check.", "transverse_mean": {"r²SCAN": {"100 T nm": 3.2, "1000 T nm": 100.0}, "PBEsol": {"100 T nm": 3.3, "1000 T nm": 110.0}, "LAK": {"100 T nm": 3.1, "1000 T nm": 100.0}, "HSE06": {"100 T nm": 3.1, "1000 T nm": 100.0}, "r²SCAN with spin–orbit coupling": {"100 T nm": 3.4, "1000 T nm": 100.0}}, "longitudinal_mean": {"r²SCAN": {"100 T nm": 1.4, "1000 T nm": 25.0}, "PBEsol": {"100 T nm": 1.5, "1000 T nm": 28.0}, "LAK": {"100 T nm": 1.3, "1000 T nm": 24.0}, "HSE06": {"100 T nm": 1.3, "1000 T nm": 24.0}, "r²SCAN with spin–orbit coupling": {"100 T nm": 1.2, "1000 T nm": 25.0}}, "in_r²SCAN_at_100_T_nm": {"field along x": {"current along x": 1.4, "current along y": 2.9, "current along z": 3.5}, "field along y": {"current along x": 2.9, "current along y": 1.3, "current along z": 3.4}, "field along z": {"current along x": 3.2, "current along y": 3.2, "current along z": 1.5}}}, "Fermi_surface": {"r²SCAN": {"rho_lambda_1e-16_ohm_m2": {"along a": 24.3, "along c": 49.2, "mean": 29.3}, "mean_speed_1e5_m_s": 6.41, "ballistic_conductance_1e15_S_m2": {"(0001)": 0.172, "(10-10)": 0.285, "(11-20)": 0.283, "(10-11)": 0.282}}, "PBEsol": {"rho_lambda_1e-16_ohm_m2": {"along a": 25.2, "along c": 46.7, "mean": 29.7}, "mean_speed_1e5_m_s": 6.22, "ballistic_conductance_1e15_S_m2": {"(0001)": 0.178, "(10-10)": 0.278, "(11-20)": 0.276, "(10-11)": 0.276}}, "LAK": {"rho_lambda_1e-16_ohm_m2": {"along a": 23.9, "along c": 50.9, "mean": 29.1}, "mean_speed_1e5_m_s": 6.44, "ballistic_conductance_1e15_S_m2": {"(0001)": 0.168, "(10-10)": 0.289, "(11-20)": 0.287, "(10-11)": 0.286}}, "HSE06": {"rho_lambda_1e-16_ohm_m2": {"along a": 24.4, "along c": 49.8, "mean": 29.4}, "mean_speed_1e5_m_s": 7.33, "ballistic_conductance_1e15_S_m2": {"(0001)": 0.17, "(10-10)": 0.284, "(11-20)": 0.282, "(10-11)": 0.281}}, "r²SCAN with spin–orbit coupling": {"rho_lambda_1e-16_ohm_m2": {"along a": 24.6, "along c": 51.8, "mean": 29.9}, "mean_speed_1e5_m_s": 6.34, "ballistic_conductance_1e15_S_m2": {"(0001)": 0.165, "(10-10)": 0.281, "(11-20)": 0.279, "(10-11)": 0.278}}}, "at_0_K": {"Hall_coefficient_1e-10_m3_C": {"r²SCAN": {"equal_mean_free_paths": {"field along a": -23.6, "field along c": -9.13, "mean": -18.8}, "equal_relaxation_times": {"field along a": -23.0, "field along c": -9.52, "mean": -18.5}}}, "largest_change_of_a_component_with_finer_meshes_and_sheets_in_r²SCAN": {"equal_mean_free_paths": {"1e-10_m3_C": 0.026, "percent_of_the_largest_component": 0.1}, "equal_relaxation_times": {"1e-10_m3_C": 0.015, "percent_of_the_largest_component": 0.1}}}, "copper_calculated_likewise": {"Hall_coefficient_at_295_K_1e-10_m3_C": {"with_the_phonons'_scattering": {"r²SCAN": -0.399, "PBEsol": -0.389, "RPBE": -0.477}, "equal_mean_free_paths": {"r²SCAN": -0.357, "PBEsol": -0.358, "LAK": -0.35, "HSE06": -0.375}, "equal_relaxation_times": {"r²SCAN": -0.452, "PBEsol": -0.453, "LAK": -0.444, "HSE06": -0.472}}, "transverse_magnetoresistance_at_100_T_nm_percent": {"r²SCAN": 0.027, "PBEsol": 0.027, "LAK": 0.027, "HSE06": 0.028}}, "structure_in_r²SCAN": {"conventional_cell": {"lengths_A": [3.4277, 3.4277, 12.1975], "angles_deg": [90.0, 90.0, 120.0]}, "primitive_vectors_A": [[3.4277, 0.0, 0.0], [-1.7138, 2.9685, 0.0], [0.0, 0.0, 12.1975]], "fractional_sites": [["Zr", 0.3333, 0.6667, 0.6003], ["Zr", 0.6667, 0.3333, 0.1003], ["Zr", 0.6667, 0.3333, 0.3997], ["Zr", 0.3333, 0.6667, 0.8997], ["C", 0.0, 0.0, 0.0], ["C", 0.0, 0.0, 0.5], ["S", 0.3333, 0.6667, 0.25], ["S", 0.6667, 0.3333, 0.75]]}, "notes_on_the_results": {"doubts": ["In r²SCAN its ρλ differs 2-fold between directions, so a polycrystal's Hall coefficient can lie far from this mean."]}, "run_times": ["r²SCAN relaxation of the crystal, with a search for lower electronic states, in our DFT code (8 atoms): 42 s on 32 vCPUs (AMD EPYC).", "r²SCAN Fermi sheets at 295 K, with their orbits in a magnetic field, in our DFT code (8 atoms): 207 s on 16 vCPUs (Intel Xeon).", "r²SCAN Fermi sheets at 0 K, with their orbits in a magnetic field, in our DFT code, 2 runs (8 atoms): 25 to 57 s each on 16 vCPUs (AMD EPYC, Intel Xeon).", "PBEsol Fermi sheets at 295 K, with their orbits in a magnetic field, in our DFT code (8 atoms): 101 s on 16 vCPUs (AMD EPYC).", "LAK Fermi sheets at 295 K, with their orbits in a magnetic field, in our DFT code (8 atoms): 280 s on 16 vCPUs (AMD EPYC 9755).", "HSE06 Fermi sheets at 295 K, with their orbits in a magnetic field, in our DFT code (8 atoms): 133 s on 16 vCPUs (AMD EPYC).", "r²SCAN with spin–orbit coupling Fermi sheets at 295 K, with their orbits in a magnetic field, in our DFT code, in which at least one calculation stopped for want of memory: 221 s on 16 vCPUs (Intel Xeon).", "r²SCAN with spin–orbit coupling Fermi sheets at 295 K, with their orbits in a magnetic field, in our DFT code (8 atoms): 32 s on 16 vCPUs (AMD EPYC).", "r²SCAN with spin–orbit coupling Fermi sheets at 295 K, for the sum over their triangles, in our DFT code (8 atoms): 38 s on 16 vCPUs (AMD EPYC)."]}